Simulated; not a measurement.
{"material": "amorphous SiO₂/largely crystalline HfO₂ with an oxide layer of 50% Ta and 50% V", "family": "dipole layers between amorphous silica and largely crystalline hafnia", "design": {"dopant": "Ta", "codopant": "V", "share": 50}, "added_cations_1e14_per_cm2": {"Ta": 3.63, "V": 3.63}, "method": "Learned potentials made this structure. NEP89 quenched the two films, and PET-MAD relaxed them, and then, with every mass set to 25 u, melted the middle of the stack at 5000 K, held it at 3200 K for 4.5 ps, cooled it to 1400 K in 9 ps and then to 100 K, and relaxed it. r²SCAN at 500 eV (PAW, Γ point, dipole correction) then relaxed it for up to 12 steps, towards 0.12 eV/Å. Atoms tagged 0 stayed where the potentials put them, and those tagged 2 moved as one body. The undoped stacks' and crystalline oxides' values were calculated beforehand in the DFT code, with the same PAW files. A threshold shift is the vacuum step of a blank, which is the same stack with a layer of HfO₂, less this stack's.", "check_against_measurements": "This method missed its check: for six elements, differences between mean shifts were 0.32 V off, where 0.25 was allowed and predicting no change gives 0.44. That supports a large change's direction, and not its size. The other quantities are unchecked. No measured shift was compared for V.", "limits": "There is no silicon channel, gate metal or fixed charge, and the layer was put at the interface by hand. The potentials have no explicit long-range electrostatics. PET-MAD's energies favour large dipoles more than r²SCAN's do, so it probably exaggerates differences between layers. The slab's free faces can set its gap. The melt's height is fixed by an assumed volume for each oxide, which the added thickness mostly repeats.", "note": "This is one small glass. Its step scatters from glass to glass by 0.6 to 1.2 V, depending on the layer, so only the mean of many is a prediction. A state's shares are as the DFT code divides it among the atoms, and another division would give other shares.", "zero_of_the_shifts": "The blank only adds HfO₂ to HfO₂, which should shift nothing, yet its vacuum step lies 0.26 ± 0.05 V from that of the stack with no layer, for an unknown cause. So the zero of these shifts is unsure by about that much, and those from the blank were mostly more negative than the measured ones.", "threshold_shift_of_all_cells_V": {"mean": -0.324, "standard_error": 0.056, "cells": 124, "mean_from_the_stack_with_no_layer": -0.07}, "r2SCAN": {"vacuum_step_hafnia_less_silica_eV": -1.114, "slab_gap_eV": 2.688, "highest_filled_state_shares": {"O": 0.95, "Si": 0.0, "Hf": 0.05, "Ta": 0.0, "V": 0.0}, "lowest_empty_state_shares": {"O": 0.27, "Si": 0.0, "Hf": 0.02, "Ta": 0.06, "V": 0.64}, "threshold_shift_V": -0.708, "largest_force_left_eV_per_angstrom": 0.106, "dopants": {"Ta": {"effective_coordination_number": 5.44, "oxygen_bond_angstrom": 1.96, "share_of_its_oxygens_on_Si": 0.11, "share_of_its_oxygens_on_Hf": 0.53}, "V": {"effective_coordination_number": 3.71, "oxygen_bond_angstrom": 1.7, "share_of_its_oxygens_on_Si": 0.38, "share_of_its_oxygens_on_Hf": 0.12}}, "Si_O_Si_bridges": 43, "oxygens_on_one_Si": 10, "O_O_bonds": 0}, "structure_from_the_learned_potentials": {"cell_angstrom": [10.5, 10.5, 30.0], "elements": "O O Si O O O O O O Si Si Si Si O O Si O Si O O O Si Si O O Si O O Si O O O O Si O Si Si O O Si O O O O O O O O Si O O O Si O O O O Si Si Si Si O Si Si O O O O O Si O O Hf O O Hf O Hf Hf O O O Hf Hf O O Hf O Hf O Hf O O O Hf O Hf O O O O O Hf O O O O O O O O O O O O O O O O Hf O O Hf Hf O O O Hf O O Hf Hf O O O Hf O O Hf Hf O Hf Hf Hf O O O O O Ta V O Ta O V O V O O O O O O O V O Ta O O O Ta O", "tags": "1100100101001000111011101110101010011110011010010110010101100001001110102121212121212111222222121111122122221112111121111112112222112222122121221111111111111111111111111111", "positions_angstrom": [[9.266, 2.589, 12.7], [4.383, 8.444, 9.974], [0.344, 5.976, 6.26], [9.718, 9.804, 5.449], [3.829, 4.769, 13.078], [4.152, 6.838, 7.947], [7.251, 0.693, 5.333], [9.539, 4.756, 11.263], [0.529, 8.757, 7.568], [7.018, 10.392, 11.441], [0.458, 9.596, 8.94], [3.5, 6.407, 6.52], [4.715, 4.881, 11.731], [6.832, 5.11, 6.81], [0.654, 3.058, 7.992], [5.507, 4.121, 6.679], [6.949, 10.312, 9.827], [9.29, 8.679, 11.264], [8.081, 5.63, 9.219], [6.113, 8.684, 7.953], [2.778, 2.305, 9.21], [4.218, 3.088, 9.42], [9.16, 6.044, 10.362], [4.323, 5.068, 6.063], [2.489, 6.82, 11.082], [1.144, 7.6, 10.707], [6.837, 4.51, 17.152], [5.189, 3.599, 8.187], [1.142, 2.087, 9.15], [5.562, 2.706, 5.807], [0.131, 6.613, 9.881], [8.28, 10.356, 7.536], [6.816, 1.385, 11.995], [6.818, 10.139, 8.22], [4.544, 0.043, 5.417], [9.949, 10.341, 16.109], [3.826, 5.169, 14.64], [3.532, 8.588, 12.551], [9.6, 9.318, 9.792], [5.759, 1.071, 5.97], [3.595, 9.379, 7.567], [5.022, 6.467, 11.556], [5.339, 2.17, 10.142], [9.48, 6.137, 7.19], [10.01, 0.885, 17.299], [8.721, 3.647, 7.541], [3.735, 7.748, 5.558], [1.619, 8.904, 9.839], [0.486, 8.895, 5.933], [0.278, 2.471, 10.493], [5.935, 9.634, 16.306], [1.92, 6.02, 6.738], [4.563, 8.34, 8.371], [8.046, 2.861, 10.364], [1.916, 9.595, 5.489], [8.452, 7.285, 11.144], [0.292, 7.362, 5.364], [3.909, 7.608, 11.284], [6.577, 2.666, 11.056], [8.717, 0.44, 6.065], [3.476, 9.358, 5.939], [0.119, 4.393, 5.782], [10.071, 3.192, 6.776], [9.444, 3.141, 11.179], [9.642, 1.796, 6.063], [0.574, 0.648, 8.564], [3.28, 0.611, 17.251], [9.835, 0.671, 14.725], [3.904, 4.323, 10.435], [8.234, 5.179, 7.677], [8.408, 9.784, 12.024], [5.866, 0.78, 7.566], [6.661, 5.878, 23.14], [6.106, 4.021, 11.832], [4.912, 6.991, 22.849], [4.815, 7.839, 16.531], [6.66, 4.505, 24.612], [4.957, 4.361, 20.545], [1.414, 3.214, 24.24], [4.582, 5.351, 18.585], [3.163, 4.505, 24.611], [6.655, 8.341, 20.477], [8.413, 8.464, 24.236], [3.174, 1.584, 19.254], [1.415, 9.72, 22.653], [1.567, 2.421, 15.405], [8.329, 4.294, 20.572], [9.984, 3.08, 20.672], [3.161, 5.878, 23.138], [3.162, 9.755, 24.612], [10.162, 0.631, 23.136], [10.162, 4.508, 24.613], [3.163, 2.064, 24.667], [6.663, 7.314, 24.665], [1.429, 9.422, 20.597], [1.414, 4.469, 22.656], [10.286, 6.766, 19.445], [10.129, 8.27, 20.798], [5.681, 1.973, 16.85], [8.262, 0.294, 19.139], [4.411, 0.685, 14.176], [8.411, 4.469, 22.657], [8.413, 3.214, 24.24], [4.458, 8.363, 18.595], [10.162, 2.066, 24.664], [3.162, 7.314, 24.663], [4.912, 1.743, 22.85], [10.162, 7.317, 24.664], [8.785, 3.369, 15.497], [10.266, 0.337, 20.876], [10.141, 5.592, 21.073], [8.411, 9.719, 22.652], [8.8, 9.15, 16.087], [6.67, 0.333, 21.066], [6.773, 7.291, 16.968], [3.066, 0.383, 20.966], [8.412, 6.994, 22.849], [3.205, 3.12, 20.689], [6.642, 5.508, 20.996], [6.651, 1.519, 19.388], [3.158, 8.267, 20.742], [6.764, 2.997, 20.729], [10.032, 1.528, 19.198], [6.662, 0.628, 23.14], [1.43, 5.524, 19.186], [2.846, 7.342, 17.135], [10.162, 9.757, 24.606], [1.414, 8.464, 24.236], [4.912, 9.716, 22.655], [1.414, 1.746, 22.849], [8.315, 9.357, 20.552], [1.361, 4.027, 20.561], [4.913, 4.467, 22.654], [6.663, 2.064, 24.666], [6.663, 9.755, 24.611], [4.913, 8.462, 24.238], [3.347, 5.65, 20.97], [8.412, 1.745, 22.848], [3.162, 0.628, 23.14], [3.139, 6.81, 19.224], [1.412, 6.994, 22.848], [4.955, 9.346, 20.489], [10.161, 5.88, 23.14], [4.913, 3.213, 24.238], [0.228, 8.248, 11.918], [1.328, 2.468, 19.184], [3.076, 3.35, 17.429], [5.027, 2.884, 19.018], [4.69, 4.028, 15.424], [5.08, 3.845, 17.257], [1.745, 3.698, 16.317], [0.827, 9.44, 16.211], [2.278, 9.254, 17.327], [3.55, 9.271, 15.812], [4.268, 10.196, 12.684], [1.364, 8.071, 18.889], [8.37, 7.71, 16.991], [1.686, 10.464, 18.861], [0.195, 4.035, 17.139], [4.542, 6.557, 15.035], [8.855, 5.377, 18.905], [2.318, 5.026, 15.274], [9.15, 6.244, 16.545], [8.411, 2.874, 18.576], [8.786, 2.038, 14.328], [7.321, 1.469, 14.49], [4.778, 0.495, 16.011], [4.994, 0.384, 19.185], [8.844, 8.091, 18.61], [5.835, 9.569, 12.164], [8.782, 4.296, 17.175], [3.59, 0.628, 11.616]]}, "structure_after_r2SCAN": {"cell_angstrom": [10.5, 10.5, 30.0], "elements": "O O Si O O O O O O Si Si Si Si O O Si O Si O O O Si Si O O Si O O Si O O O O Si O Si Si O O Si O O O O O O O O Si O O O Si O O O O Si Si Si Si O Si Si O O O O O Si O O Hf O O Hf O Hf Hf O O O Hf Hf O O Hf O Hf O Hf O O O Hf O Hf O O O O O Hf O O O O O O O O O O O O O O O O Hf O O Hf Hf O O O Hf O O Hf Hf O O O Hf O O Hf Hf O Hf Hf Hf O O O O O Ta V O Ta O V O V O O O O O O O V O Ta O O O Ta O", "tags": "1100100101001000111011101110101010011110011010010110010101100001001110102121212121212111222222121111122122221112111121111112112222112222122121221111111111111111111111111111", "positions_angstrom": [[9.538, 2.375, 12.722], [4.403, 8.405, 9.978], [0.344, 5.976, 6.26], [9.718, 9.804, 5.449], [4.165, 4.517, 13.14], [4.152, 6.838, 7.947], [7.251, 0.693, 5.333], [9.554, 4.651, 11.305], [0.529, 8.757, 7.568], [7.072, 10.338, 11.446], [0.458, 9.596, 8.94], [3.5, 6.407, 6.52], [4.864, 4.768, 11.713], [6.832, 5.11, 6.81], [0.654, 3.058, 7.992], [5.507, 4.121, 6.679], [6.983, 10.288, 9.829], [9.328, 8.61, 11.262], [8.111, 5.568, 9.24], [6.113, 8.684, 7.953], [2.847, 2.239, 9.142], [4.283, 3.008, 9.419], [9.19, 5.948, 10.4], [4.323, 5.068, 6.063], [2.514, 6.752, 11.015], [1.169, 7.543, 10.664], [7.414, 3.961, 17.22], [5.189, 3.599, 8.187], [1.203, 2.076, 9.118], [5.562, 2.706, 5.807], [0.148, 6.521, 9.886], [8.28, 10.356, 7.536], [6.835, 1.325, 12.024], [6.818, 10.139, 8.22], [4.544, 0.043, 5.417], [10.455, 9.876, 16.12], [4.295, 4.877, 14.702], [3.593, 8.467, 12.537], [9.612, 9.262, 9.787], [5.759, 1.071, 5.97], [3.595, 9.379, 7.567], [5.045, 6.367, 11.523], [5.455, 2.101, 10.081], [9.48, 6.137, 7.19], [10.538, 0.41, 17.32], [8.721, 3.647, 7.541], [3.735, 7.748, 5.558], [1.624, 8.866, 9.811], [0.486, 8.895, 5.933], [0.436, 2.463, 10.505], [6.426, 9.204, 16.194], [1.92, 6.02, 6.738], [4.563, 8.34, 8.371], [8.214, 2.659, 10.393], [1.916, 9.595, 5.489], [8.502, 7.206, 11.179], [0.292, 7.362, 5.364], [3.938, 7.508, 11.251], [6.7, 2.57, 11.006], [8.717, 0.44, 6.065], [3.476, 9.358, 5.939], [0.119, 4.393, 5.782], [10.071, 3.192, 6.776], [9.581, 3.023, 11.227], [9.642, 1.796, 6.063], [0.574, 0.648, 8.564], [3.8, 0.084, 17.39], [10.295, 0.204, 14.729], [3.958, 4.181, 10.499], [8.234, 5.179, 7.677], [8.473, 9.74, 12.016], [5.866, 0.78, 7.566], [7.295, 5.252, 23.215], [6.303, 3.994, 11.68], [5.546, 6.366, 22.924], [5.379, 7.43, 16.563], [7.294, 3.879, 24.687], [5.587, 3.792, 20.604], [2.048, 2.589, 24.315], [5.176, 4.817, 18.667], [3.797, 3.88, 24.686], [7.272, 7.76, 20.523], [9.046, 7.839, 24.311], [3.808, 1.014, 19.376], [2.049, 9.094, 22.728], [2.118, 2.014, 15.383], [8.963, 3.688, 20.643], [10.629, 2.481, 20.722], [3.795, 5.252, 23.212], [3.796, 9.129, 24.687], [10.796, 0.006, 23.211], [10.796, 3.882, 24.688], [3.796, 1.439, 24.742], [7.296, 6.688, 24.74], [2.02, 8.832, 20.677], [2.047, 3.843, 22.731], [10.894, 6.185, 19.515], [10.733, 7.67, 20.88], [6.098, 1.526, 16.741], [8.92, -0.257, 19.251], [4.618, 0.387, 14.255], [9.044, 3.844, 22.732], [9.046, 2.588, 24.314], [5.074, 7.831, 18.664], [10.796, 1.44, 24.739], [3.795, 6.688, 24.737], [5.546, 1.117, 22.924], [10.796, 6.691, 24.739], [9.305, 2.802, 15.576], [10.903, -0.251, 20.979], [10.777, 4.988, 21.134], [9.044, 9.093, 22.727], [9.331, 8.656, 16.152], [7.29, -0.271, 21.137], [7.309, 6.84, 17.054], [3.694, -0.226, 21.018], [9.046, 6.368, 22.923], [3.852, 2.533, 20.776], [7.278, 4.907, 21.062], [7.298, 0.961, 19.492], [3.768, 7.682, 20.808], [7.378, 2.406, 20.838], [10.721, 0.934, 19.266], [7.296, 0.003, 23.214], [2.052, 4.977, 19.243], [3.434, 6.871, 17.208], [10.795, 9.132, 24.68], [2.047, 7.839, 24.311], [5.546, 9.09, 22.73], [2.047, 1.12, 22.924], [8.93, 8.772, 20.63], [2.003, 3.472, 20.624], [5.547, 3.841, 22.729], [7.297, 1.438, 24.74], [7.297, 9.13, 24.686], [5.546, 7.836, 24.313], [3.951, 5.054, 21.035], [9.046, 1.119, 22.923], [3.796, 0.003, 23.215], [3.752, 6.264, 19.282], [2.046, 6.368, 22.922], [5.575, 8.776, 20.538], [10.795, 5.254, 23.215], [5.547, 2.588, 24.313], [0.277, 8.189, 11.89], [1.991, 1.952, 19.233], [3.645, 2.897, 17.403], [5.658, 2.335, 19.052], [5.254, 3.815, 15.484], [5.614, 3.352, 17.28], [2.287, 3.26, 16.345], [1.335, 8.96, 16.248], [2.762, 8.753, 17.392], [4.011, 8.812, 15.873], [4.367, 10.043, 12.706], [1.95, 7.529, 18.958], [8.928, 7.188, 17.038], [2.147, 9.946, 18.955], [0.751, 3.51, 17.201], [5.015, 6.284, 14.995], [9.455, 4.817, 18.984], [2.819, 4.661, 15.386], [9.656, 5.7, 16.584], [9.009, 2.322, 18.666], [9.239, 1.592, 14.31], [7.778, 1.012, 14.433], [5.184, 0.028, 16.009], [5.636, -0.159, 19.246], [9.46, 7.52, 18.65], [5.924, 9.45, 12.148], [9.328, 3.752, 17.27], [3.723, 0.565, 11.699]]}, "run_times": ["melt and quench of 2 cells with the learned potential PET-MAD, 64 runs (172 atoms): 1,992 to 7,139 s each on 4 vCPUs (AMD EPYC, Intel Xeon).", "r²SCAN relaxation, 128 runs (172 atoms): 123 to 1,000 s each on 16 vCPUs (AMD EPYC, Intel Xeon).", "HSE06 single point, 4 runs (172 atoms): 624 to 1,039 s each on 16 vCPUs (AMD EPYC, Intel Xeon)."]}